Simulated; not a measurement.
{"series": "the step X–H → bare X + H in a nearby bond, in a cell of charge +1 (X is the site's own atom), at the dangling bonds in a stack of SiO₂ on relaxed Si₀.₅Ge₀.₅(001)", "what_changes": "the site", "about": "These values are gathered from the members' own records, and the series may have further members that aren't given here. A pair of members is compared in the methods that have both. The methods disagree on it if two put it in opposite orders, each by more than any stated margin, and it's otherwise too close to tell if one is within that margin. Signs are counted likewise. A percentage is null where the mean size is within the margin. Agreement between methods doesn't show that they're right.", "quantities": [{"quantity": "the reverse barrier, in eV", "methods_and_checks": ["Plane-wave PAW DFT, with waves that fade out about a cutoff of 510 eV and end at 561, the one k-point (¼, ¼, ¼) and 0.01 eV of Gaussian smearing. A learned potential proposed each route, and r²SCAN and HSE06 each relaxed its ends and its elastic band, unless a member's note says otherwise. The other hybrids are single points on HSE06's path, and the other functionals on r²SCAN's. Each member has its own lowest route, so the partner atoms can differ, as well as what the series changes. A route has a start and an end. Each is this route's own local minimum, with the reactants or the products side by side, and their lowest form can lie well under it. Against 10 measured activation energies of H₂'s reaction with dangling bonds and of the H's loss, with zero-point terms, HSE06 was 0.35 eV off on average (16% of their size). That missed our marks, but beat predicting no change between like cases. The others' mean misses were: HISS 0.36 eV (17%), r²SCAN 0.39 eV (18%). At the Si and Ge of a channel, its barriers counted from H₂ in the gas were on average 0.33 eV too low (21%), and its energies to free an H atom 0.48 eV too high (18%). Some of the measured barriers count from H₂ dissolved in the oxide, which could move that first error by 0.1 eV (6%) either way. Those are all in Si, SiGe, SiC or SiO₂, and no other material's, passivant's or step's energy was checked. For SiO₂ on relaxed Si₀.₅Ge₀.₅(001), the HSE06 barrier for electrons from Si₀.₅Ge₀.₅ into amorphous SiO₂, as a mean over its interfaces, is 0.82 eV (27%) under one laboratory's measurement. "], "members": [{"member": "a dangling bond on Ge, backed by two Si and one Ge, at H107, 1.4 Å into the Si₀.₅Ge₀.₅ from interface 1, relaxed Si₀.₅Ge₀.₅(001) under SiO₂", "HSE06": 0.5, "HISS": 0.64, "r²SCAN": 0.47}, {"member": "a dangling bond on Ge, backed by two Si and one Ge, at H112, 0.5 Å into the Si₀.₅Ge₀.₅ from interface 2, relaxed Si₀.₅Ge₀.₅(001) under SiO₂", "note": "In r²SCAN another route's end, with the products placed otherwise, lies 0.11 eV under this one's, so the barrier from there is that much higher.", "HSE06": 0.56, "HISS": 0.67, "r²SCAN": 0.54}], "agreement": {"margin": 0.05, "all methods": {"on_each_member's_sign": {"agree": 2, "disagree": 0}, "on_each_pair's_order": {"agree": 0, "disagree": 0, "too_close_to_tell": 1}}, "HISS against HSE06": {"on_each_member's_sign": {"agree": 2, "disagree": 0}, "on_each_pair's_order": {"agree": 0, "disagree": 0, "too_close_to_tell": 1}, "mean_difference": 0.125, "mean_absolute_difference_as_percent_of_the_mean_size": 23.6, "mean_absolute_difference_in_changes_between_members_as_percent_of_their_mean_size": 50.0}, "r²SCAN against HSE06": {"on_each_member's_sign": {"agree": 2, "disagree": 0}, "on_each_pair's_order": {"agree": 1, "disagree": 0}, "mean_difference": -0.025, "mean_absolute_difference_as_percent_of_the_mean_size": 4.7, "mean_absolute_difference_in_changes_between_members_as_percent_of_their_mean_size": 16.7}}}, {"quantity": "the top's height over the separated reactants, with the site neutral, any molecule in the gas and any carrier at the band edge of Si₀.₅Ge₀.₅, in eV", "methods_and_checks": ["Plane-wave PAW DFT, with waves that fade out about a cutoff of 510 eV and end at 561, the one k-point (¼, ¼, ¼) and 0.01 eV of Gaussian smearing. A learned potential proposed each route, and r²SCAN and HSE06 each relaxed its ends and its elastic band, unless a member's note says otherwise. The other hybrids are single points on HSE06's path, and the other functionals on r²SCAN's. Each member has its own lowest route, so the partner atoms can differ, as well as what the series changes. A route has a start and an end. Each is this route's own local minimum, with the reactants or the products side by side, and their lowest form can lie well under it. Against 10 measured activation energies of H₂'s reaction with dangling bonds and of the H's loss, with zero-point terms, HSE06 was 0.35 eV off on average (16% of their size). That missed our marks, but beat predicting no change between like cases. The others' mean misses were: HISS 0.36 eV (17%), r²SCAN 0.39 eV (18%). At the Si and Ge of a channel, its barriers counted from H₂ in the gas were on average 0.33 eV too low (21%), and its energies to free an H atom 0.48 eV too high (18%). Some of the measured barriers count from H₂ dissolved in the oxide, which could move that first error by 0.1 eV (6%) either way. Those are all in Si, SiGe, SiC or SiO₂, and no other material's, passivant's or step's energy was checked. For SiO₂ on relaxed Si₀.₅Ge₀.₅(001), the HSE06 barrier for electrons from Si₀.₅Ge₀.₅ into amorphous SiO₂, as a mean over its interfaces, is 0.82 eV (27%) under one laboratory's measurement. "], "members": [{"member": "a dangling bond on Ge, backed by two Si and one Ge, at H107, 1.4 Å into the Si₀.₅Ge₀.₅ from interface 1, relaxed Si₀.₅Ge₀.₅(001) under SiO₂", "HSE06": 2.18, "HISS": 2.25, "r²SCAN": 2.31}, {"member": "a dangling bond on Ge, backed by two Si and one Ge, at H112, 0.5 Å into the Si₀.₅Ge₀.₅ from interface 2, relaxed Si₀.₅Ge₀.₅(001) under SiO₂", "note": "In r²SCAN another route's end, with the products placed otherwise, lies 0.11 eV under this one's, so the barrier from there is that much higher.", "HSE06": 2.5, "HISS": 2.56, "r²SCAN": 2.6}], "agreement": {"margin": 0.05, "all methods": {"on_each_member's_sign": {"agree": 2, "disagree": 0}, "on_each_pair's_order": {"agree": 1, "disagree": 0}}, "HISS against HSE06": {"on_each_member's_sign": {"agree": 2, "disagree": 0}, "on_each_pair's_order": {"agree": 1, "disagree": 0}, "mean_difference": 0.065, "mean_absolute_difference_as_percent_of_the_mean_size": 2.8, "mean_absolute_difference_in_changes_between_members_as_percent_of_their_mean_size": 3.1}, "r²SCAN against HSE06": {"on_each_member's_sign": {"agree": 2, "disagree": 0}, "on_each_pair's_order": {"agree": 1, "disagree": 0}, "mean_difference": 0.115, "mean_absolute_difference_as_percent_of_the_mean_size": 4.9, "mean_absolute_difference_in_changes_between_members_as_percent_of_their_mean_size": 9.4}}}]}